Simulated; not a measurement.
{"formula": "AmReH9", "space_group": "P6_3/mmc", "property": "orbital make-up of the electronic states", "method": {"name": "r²SCAN, with Löwdin's projections of the states", "program": "our DFT code", "known_error": "In our tests on 61 crystals, our DFT code and VASP agreed within 0.05 eV on a centre and 1 point on a share nine times in ten, but another choice of orbitals often changes a share by 10 to 60% of itself, and typically moves a centre by 0.1 eV, or by 0.3 for an early metal's d and 0.7 for a metal's p."}, "notes": ["Our DFT code projects the states on free atoms' orbitals, made orthogonal by Löwdin's method, and our own script averages over energy, so counts and shares are approximate.", "A shell's centre is the mean energy of the middle 80% of its filled states, over all its element's atoms, and its marks are the means around their 10% and 90% points. Its count includes its share of the bonds, so a formally empty shell has one too.", "Energies are from the valence-band top, and states are counted down to −12 eV, or −17 for Am 6d. A shell may have gaps between its marks, so its centre is a mean and needn't be a level. Weight in a distant band can pull a mark far out, and the centre too.", "In reality the 5f states of Am are much changed by spin–orbit coupling and by correlation, which are left out, so their figures are only a rough guide.", "The shares of the highest filled and the lowest empty state are means over any states that are degenerate with them. Those within 0.3 eV can differ, since a flatter band nearby can outweigh that state.", "The rest of the states lies in shells that aren't named, such as most elements' outer s, or in no orbital, as between the atoms. Most metals' empty p shells aren't projected on, so their neighbours' counts and shares take in part of that weight.", "The d shell of Am is wide enough to take in part of the neighbours' states, so its weight in the filled states can be too high.", "These states are calculated without spin–orbit coupling, which would split Re 5d, and could mix or swap the make-up of the band edges.", "The remaining notes are on the crystal's structure and ground state.", "Nearly all the compounds of Am from which the hull is built are copies of like elements' compounds, so a missing competing phase is likelier than usual.", "A partly filled 5f shell has several states in r²SCAN, and a calculation can end in one that is up to 0.1 eV per atom above the lowest, with another gap and another ranking of the magnetic orders. In our tests against measurement, r²SCAN bound trivalent americium too weakly, by about 0.8 eV for each Am atom, and tetravalent by 0.4. So it can make americium divalent where it really isn't.", "The ground state's moments on americium are the spins alone, without the orbital moments that spin–orbit coupling brings. In trivalent americium, the usual kind, the orbital moment cancels the spin, so americium may really have no moment.", "r²SCAN puts the filled 5f levels of americium too high and the empty ones too low, so the real gap may be much wider than r²SCAN's.", "With spin–orbit coupling a gap in r²SCAN is usually too narrow, so it needn't be nearer the real one than the gap without.", "r²SCAN can choose the wrong magnetic order, or give one to a crystal that really has none."], "caution": "The crystal's structure or ground state is in some doubt; see the notes after the results.", "structure": {"cell": {"a": 4.905, "c": 9.033}, "sites": [["Am", "2a", 0, 0, 0], ["Re", "2c", "1/3", "2/3", 0.25], ["H", "6h", 0.1377, 0.2754, 0.25], ["H", "12k", 0.4758, 0.9516, 0.1171]], "relaxed_in": "r²SCAN", "starting_structure": "a guess, made by putting other elements into another crystal's structure, with its cell estimated from like compounds, by learned potentials and a fit to DFT's volumes"}, "values": {"filled_shells": {"Am 6d": {"electrons_per_atom": 1.4, "centre_eV": -5.81, "lower_mark_eV": -8.6, "upper_mark_eV": -4.1}, "Am 5f": {"electrons_per_atom": 6.9, "centre_eV": -0.42, "lower_mark_eV": -0.6, "upper_mark_eV": -0.3}, "Re 5d": {"electrons_per_atom": 5.9, "centre_eV": -5.36, "lower_mark_eV": -6.5, "upper_mark_eV": -3.9}, "H 1s": {"electrons_per_atom": 1.0, "centre_eV": -5.56, "lower_mark_eV": -8.6, "upper_mark_eV": -3.9}}, "shares_within_0.3_eV_of_the_valence_band_top_percent": {"Am 5f": 94, "H 1s": 3, "Re 5d": 2, "Am 6d": 1}, "shares_within_0.3_eV_of_the_conduction_band_bottom_percent": {"Re 5d": 47, "Am 6d": 32, "H 1s": 11, "Am 5f": 7, "the rest": 3}, "shares_of_the_highest_filled_state_percent": {"Am 5f": 87, "H 1s": 12, "the rest": 1}, "shares_of_the_lowest_empty_state_percent": {"Re 5d": 59, "Am 6d": 30, "H 1s": 9, "the rest": 3}, "other_spins_edge_below_the_valence_band_top_eV": 3.26, "other_spins_edge_above_the_conduction_band_bottom_eV": 0.46, "top_and_bottom_have_opposite_spins": false}, "ground_state": {"method": "r²SCAN", "program": "our DFT code", "energy_above_hull_meV_per_atom": 0, "magnetic_order": "ferromagnetic", "kind_of_order_is_decided_in_this_method": false}, "notes_on_the_results": {"notes": ["The remaining notes are on the crystal's structure and ground state.", "The magnetic order is undecided, since the lowest states are too close to rank with confidence.", "The gap depends on the order: in r²SCAN and on the same k-points, another state, with opposed spins and no net moment, has a gap that is 0.33 eV wider."]}, "run_times": {"this_property": ["Our DFT code, r²SCAN single point with density of states (22 atoms, 196 k-points, 1,014-point k-mesh for the density of states, spin-polarised): 26 s on 16 vCPUs (Intel Xeon)."]}}